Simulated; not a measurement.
{"formula": "MgZnSe2", "space_group": "Pmc2_1", "property": "point defect", "of": {"defect": "Tm on Zn's site"}, "method": {"name": "HSE06 supercell at one k-point, with the atoms held where r²SCAN+rVV10 left them after a search in PBEsol, and corrected for its size, with the 4f electrons of Tm held in the core, as many as Tm³⁺ has", "program": "VASP 6.6.1, with our DFT code for the band gap and the permittivities, and pydefect 0.10.1 for the correction", "known_error": "This sort of defect wasn't checked systematically, but donors' levels deeper than 0.1 eV were 0.3 eV from measured ones on average, and anion vacancies' 0.5 eV; any level at which the 4f shell of Tm gains or loses an electron is missing, and so is any charge that needs one."}, "notes": ["Charges from +1 to −3 were calculated, in a supercell of 48 atoms whose images lie 9.8 Å apart. There, at one mean-value k-point, away from Γ, VASP relaxed 22 defect structures with PBEsol, and then, with r²SCAN+rVV10, the best at each charge that the defect held. A relaxation stops, often at its first step in the second functional, once it is predicted to gain under 4 meV more in the first or 8 meV in the second, and that gain is counted. One that runs out of steps may have up to 50 meV left. The size correction (after Kumagai and Oba) uses a static permittivity of 7.6 to 8.1 by axis.", "The 4f electrons of Tm are held in the core, so any band edge, level or trapping that they would bring is left out.", "Only the nearest neighbours are listed, so longer bonds may be left out.", "The remaining notes are on the crystal's structure and ground state.", "The gap in r²SCAN+rVV10 is typically 20 to 30% too narrow, by our tests."], "caution": "Some of these results are doubtful; see the notes after them.", "structure": {"cell": {"a": 4.081, "b": 7.11, "c": 6.685}, "sites": [["Mg", "2a", 0, 0.1706, 0], ["Zn", "2b", 0.5, 0.3363, 0.4994], ["Se", "2a", 0, 0.1738, 0.3841], ["Se", "2b", 0.5, 0.3436, 0.8662]], "relaxed_in": "r²SCAN+rVV10", "starting_structure": "a calculated one from the Alexandria database"}, "values": {"host_band_gap_eV": 3.0, "stable_charges": [1, 0], "transition_levels": [{"charges": "+1/0", "above_valence_band_eV": 2.96, "below_conduction_band_eV": 0.04, "kind": "shallow donor"}]}, "ground_state": {"method": "r²SCAN+rVV10", "program": "our DFT code", "energy_above_hull_meV_per_atom": 27, "magnetic_order": "none"}, "notes_on_the_results": {"notes": ["VASP then ran HSE06 on three of the defect's structures and on the perfect cell, with the atoms held. Those are the states that were stable in r²SCAN or might become so, and the hybrid hasn't tested any other charge. The valence-band top is the perfect cell's highest level, moved by r²SCAN's step from its k-point to the true top, and the gap of 3.0 eV is HSE06's by our DFT code.", "As the Fermi level rises through the gap, the defect's charge goes from +1 to 0. (+1/0) is shallow: no deeper state of its electron was found, and a hydrogen-like model with a calculated band mass of 0.18 free-electron masses binds it by roughly 0.04 eV. No negative state was found to be stable in the gap (though the crossing (+1/−1) lies only 0.14 eV inside the conduction band).", "Counting from the valence-band top, the study from r²SCAN+rVV10's energies, in the same gap, has (+1/0) shallow, about 0.04 eV from the conduction-band bottom by a hydrogen-like model.", "At a charge of +1, it has 4 Se at 2.67 Å, where Zn had 4 Se at 2.46 Å.", "A shallow level's depth isn't the hybrid's own, since the model takes its mass and permittivity from the study in r²SCAN. HSE06 often makes so wide a gap too narrow, by a few tenths of an eV or, in the widest, by over 2 eV, so levels may lie further from one edge or both than is given, and one just inside the true gap may be missed.", "Another form of this crystal is 3 meV per atom lower, so this one may be unstable to a distortion that this supercell can't hold."]}, "run_times": {"this_property": ["Our DFT code, r²SCAN single point, 2 runs (8 atoms): 7 s (54 k-points) and 10 s (192 k-points) on 4 vCPUs (AMD EPYC).", "Our DFT code, r²SCAN single point with band energies, 2 runs (8 atoms, 54 k-points): 8 s (bands at 4 k-points) and 16 s (bands at 78 k-points) on 4 vCPUs (AMD EPYC).", "Our DFT code, HSE06 single point (8 atoms, 54 k-points): 43 s on 16 vCPUs (Intel Xeon).", "Our DFT code, r²SCAN single point with band energies (8 atoms, 108 k-points, bands at 4 k-points): 7 s on 4 vCPUs (AMD EPYC).", "Our DFT code, r²SCAN DFPT Γ-point phonons, permittivity and Born charges with their ground state (8 atoms, 90 k-points, further k-points of its own for the field's response): 95 s on 16 vCPUs (Intel Xeon).", "pydefect, finite-size charge corrections, 28 runs: 1 to 3 s each on 4 vCPUs (AMD EPYC), summing to 59 s.", "Its runs, timed or not, include those on the perfect crystal, and the semilocal search for the defect's structures."]}}